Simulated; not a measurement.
{"formula": "NaNpO2(AsO4)", "space_group": "P-1", "property": "magnetic ordering temperature, exchange couplings and magnons", "method": {"name": "r²SCAN+U (U = 1 eV on Np) fit to collinear orders' energies, with a classical Monte Carlo", "program": "The DFT code and UppASD 6.0.2", "known_error": "Our tests had too few crystals with such spins to give its error."}, "notes": ["These values belong to the calculated collinear order, which may well not be the real one, and another order would have others.", "The couplings are from the energies of collinear orders, with the relaxed crystal held. 19 runs were made, in cells of up to 36 atoms. The k-meshes have 20 to 40 points.", "The Curie–Weiss temperature is much rougher than an ordering temperature, and can have the wrong sign where couplings compete.", "With the same couplings, quantum spins S would have mean-field and Curie–Weiss temperatures (S + 1)/S times as large as these classical ones.", "With a U the couplings and magnons may still be too strong. Classical spins order too low, which can hide that in the temperature.", "An element's sites are numbered as they come in the structure.", "The remaining notes are on the crystal's structure and ground state.", "The ground state's moments on neptunium are the spins alone, without the orbital moments that spin–orbit coupling brings. The real moments on neptunium, and their order, may be quite different, or they may vanish.", "With spin–orbit coupling a gap in r²SCAN+U is usually too narrow, so it needn't be nearer the real one than the gap without.", "r²SCAN+U can choose the wrong magnetic order, or give one to a crystal that really has none."], "caution": "The crystal's structure or ground state is in some doubt; see the notes after the results.", "values": {"curie_temperature_K": null}, "structure": {"cell": {"a": 5.383, "b": 5.718, "c": 9.607, "alpha": 92.41, "beta": 98.38, "gamma": 103.65}, "sites": [["Na", "2i", 0.0799, 0.4752, 0.7898], ["Np", "1a", 0, 0, 0], ["Np", "1h", 0.5, 0.5, 0.5], ["As", "2i", 0.4408, 0.0235, 0.737], ["O", "2i", 0.191, 0.4269, 0.3937], ["O", "2i", 0.1827, 0.3064, 0.0174], ["O", "2i", 0.2554, 0.8953, 0.855], ["O", "2i", 0.2452, 0.8874, 0.1855], ["O", "2i", 0.3434, 0.2638, 0.6756], ["O", "2i", 0.3945, 0.8058, 0.6065]], "relaxed_in": "r²SCAN+U (U = 1 eV on Np)", "starting_structure": "a guess, made by putting other elements into another crystal's structure, and relaxing or resizing it with learned potentials"}, "ground_state": {"method": "r²SCAN+U", "program": "dft", "energy_above_hull_meV_per_atom": 0, "magnetic_order": "ferromagnetic", "kind_of_order_is_decided_in_this_method": false}, "notes_on_the_results": {"notes": ["Because of the f moments of Np, none of the figures below is given as a value.", "They are fitted to E = −Σ J e·e over pairs of unit vectors, so a positive J favours parallel spins. There are 10 couplings, out to 6.9 Å, which take in those of longer bonds. Of the couplings, 1 is too small to tell from none, and taken as none. The fit misses the energies by 0.00 meV per spin, where those energies span 0.15 meV per spin. The spins are Np1 1.0 and Np2 1.0 μB, by the orders' net moments. Spin–orbit coupling is left out, and the functional describes the f moments of Np badly, so what follows may be far from the truth. One of the orders lies 0.06 meV per spin below the calculated order.", "The chief couplings in meV, each with the first atom's number of such neighbours: Np1–Np1 +0.02 (2 at 5.38 Å), 0.00 (2 at 5.72 Å), 0.00 (2 at 6.87 Å); Np2–Np2 +0.01 (2 at 5.38 Å), 0.00 (2 at 5.72 Å); Np1–Np2 +0.01 (2 at 5.47 Å), +0.02 (2 at 6.29 Å), +0.02 (2 at 6.31 Å), −0.03 (2 at 6.69 Å).", "All of one atom's couplings add up to: Np1 +0.06, Np2 +0.04 meV.", "Cooled in UppASD, the model ends in another collinear order, 0.06 meV per spin below this order. That gain is 72.1% of the cooled state's energy. In that state the Np1–Np2 pairs at 5.47 Å that are parallel in this order have a mean cosine of −1.00, and the Np1–Np2 pairs at 6.69 Å that are parallel in this order have a mean cosine of −1.00.", "In a classical Monte Carlo (UppASD) the cooled state orders at 0.51 K, against 0.69 K in mean field. That state isn't the collinear order that was calculated. The Curie–Weiss temperature is +0.19 K for these classical spins.", "The remaining notes are on the crystal's structure and ground state.", "The magnetic order is undecided, since the lowest states are too close to rank with confidence.", "The gap depends on the order: in r²SCAN+U and on the same k-points, another state, with opposed spins and no net moment, has a gap that is 0.10 eV wider."]}, "run_times": {"this_property": ["r²SCAN+U single point, 19 runs (spin-polarised): from 12 s (18 atoms, 40 k-points) to 1.9 min (36 atoms, 24 k-points) on 16 vCPUs, summing to 21 min.", "UppASD, classical Heisenberg Monte Carlo temperature scan with the model's ground state (2 spins and 13 couplings per cell, supercells of some thousands of spins): 24 s on 16 vCPUs (AMD EPYC).", "Together these used 5.7 vCPU-hours."]}}